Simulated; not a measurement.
{"formula": "Cu3NbTe2Se2", "space_group": "Cmm2", "property": "Pockels effect", "method": {"name": "r²SCAN perturbation theory for χ⁽²⁾, the Raman tensors and the Born charges, and r²SCAN+rVV10 finite displacements for the vibrations at Γ, in a clamped cell at 0 K and at low optical frequency", "program": "The DFT code, with our own scripts for combining those by Veithen, Gonze and Ghosez's formula", "known_error": "In our tests on three crystals whose gaps in r²SCAN are under 1.5 eV, CdSe's r was 0.9 times the measured one, GaAs's 1.4 times, and CuCl's had the wrong sign."}, "notes": ["r is in Voigt's notation, with x, y and z along a, b and c. Symmetry gives the entries that aren't listed, and all change sign in the inverted crystal.", "Each largest value is over all polarisations of the light and directions of the field. The field's sense, which isn't given, is the one that makes r positive, and its parts' signs follow that.", "A field E changes the refractive index n by −n³rE/2.", "Copper's filled 3d levels lie too high in r²SCAN, which often makes the gap far too narrow, so the electrons' response may be several times too large.", "The values leave out spin–orbit coupling.", "The remaining notes are on the crystal's structure and ground state.", "r²SCAN+rVV10 puts Cu's and Ag's filled d levels too high, so such a compound's gap is typically 0.6 to 1.1 eV too narrow, and can close."], "values": {"largest_r_pm_per_V": 1.78, "largest_n3r_pm_per_V": 44.2, "largest_n3r_over_the_permittivity_along_the_field_pm_per_V": 4.91, "of_the_largest_r": {"light_polarised": "at θ = 48° from z and φ = 0° from x", "field": "at θ = 81° from z and φ = 0° from x", "electrons_part_pm_per_V": 1.92, "ions_part_pm_per_V": -0.14, "clamped_permittivity_along_the_field": 9.04, "vibrations_that_give_most": [{"frequency_cm-1": 118, "part_pm_per_V": -0.17, "kinetic_energy": "51% on Te, 21% on Se and 20% on Cu"}, {"frequency_cm-1": 272, "part_pm_per_V": 0.06, "kinetic_energy": "65% on Nb and 27% on Te"}, {"frequency_cm-1": 121, "part_pm_per_V": -0.04, "kinetic_energy": "60% on Te, 18% on Se and 14% on Nb"}]}, "r_pm_per_V": {"r51": -1.77, "r13": -1.3, "r33": 0.96, "r23": 0.71, "r42": 0.54}, "electrons_parts_pm_per_V": {"r51": -1.89, "r13": -1.75, "r33": 1.26, "r23": 0.86, "r42": 0.85}, "ions_parts_pm_per_V": {"r51": 0.12, "r13": 0.44, "r33": -0.29, "r23": -0.14, "r42": -0.31}, "refractive_indices_for_light_polarised": {"along a": 2.968, "along b": 2.836, "along c": 2.849}}, "structure": {"cell": {"a": 8.076, "b": 8.251, "c": 5.742}, "sites": [["Cu", "2a", 0, 0, 0], ["Cu", "4c", 0.25, 0.25, 0.4865], ["Nb", "2a", 0, 0, 0.4936], ["Te", "4d", 0.2685, 0, 0.7588], ["Se", "4e", 0, 0.2421, 0.2472]], "relaxed_in": "r²SCAN+rVV10", "starting_structure": "a calculated one from the Materials Project"}, "ground_state": {"method": "r²SCAN+rVV10", "program": "dft", "energy_above_hull_meV_per_atom": 2, "magnetic_order": "none"}, "notes_on_the_results": {"notes": ["The electrons' response keeps r²SCAN's own gap, which is about 1.1 eV on its k-mesh, though a mesh can miss the band edges. The cell is clamped, as above its acoustic resonances, so the part that a piezoelectric strain adds is left out.", "The product n³r is largest for about the same light and field as r.", "The ratio of n³r to the clamped permittivity along the field is largest for about the same light and field as n³r. That permittivity is 8.97."]}, "run_times": {"this_property": ["r²SCAN DFPT Raman tensors and χ⁽²⁾ with their ground state (8 atoms, 4×4×4 k-mesh, 7×7×7 k-mesh for the density and further k-points of its own for the field's response): 2.9 min on 16 vCPUs (AMD EPYC).", "r²SCAN+rVV10 finite-difference Γ-point phonons with their ground state (8 atoms, 96 k-points): 61 s on 16 vCPUs (AMD EPYC).", "r²SCAN DFPT permittivity and Born charges with their ground state (8 atoms, 96 k-points, further k-points of its own for the field's response): 31 s on 16 vCPUs (AMD EPYC).", "Together these used 71 vCPU-minutes."]}}